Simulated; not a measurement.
{"formula": "Zn2SeS", "space_group": "R3m", "property": "infrared spectrum", "method": {"name": "r²SCAN, from the harmonic vibrations at Γ and the Born charges", "program": "dft", "known_error": "In our tests of r²SCAN on 200 measured infrared and Raman lines of 41 crystals, half of the frequencies were within 1.6% and nine in ten within 7%, soft ones worst, but no intensity was compared with a measurement."}, "notes": ["By symmetry, the optical modes are 3A1 + 3E, seen in both Raman and infrared spectra.", "Only a few kinds of bond are examined in naming a mode's motion, so it may also stretch others.", "The lines are at their harmonic, transverse frequencies. Stability away from Γ wasn't calculated. Intensities are areas, averaged over directions and for a mole of the formula as it's written. A relative one has the largest as 100. Brackets give the direction of the field that is absorbed. Only the main shares of the kinetic energy are given.", "The remaining notes are on the crystal's structure and ground state.", "The gap in r²SCAN is typically 20 to 30% too narrow, by our tests."], "structure": {"cell": {"a": 3.908, "c": 19.163}, "sites": [["Zn", "3a", 0, 0, 0], ["Zn", "3a", 0, 0, 0.4926], ["Se", "3a", 0, 0, 0.6207], ["S", "3a", 0, 0, 0.1216]], "relaxed_in": "r²SCAN", "starting_structure": "a calculated one from the Materials Project"}, "values": {"infrared_active_lines": 6, "strongest_line_cm-1": 260, "its_intensity_km_per_mol": 350, "total_intensity_km_per_mol": 916, "highest_polar_longitudinal_frequency_cm-1": 333, "lines": [{"frequency_cm-1": 63, "symmetry": "E (⊥ c)", "relative_intensity": 0, "raman_active": true, "kinetic_energy": "Zn 66%, Se 19%"}, {"frequency_cm-1": 188, "symmetry": "A1 (∥ c)", "relative_intensity": 0, "raman_active": true, "kinetic_energy": "Zn 92%"}, {"frequency_cm-1": 210, "symmetry": "A1 (∥ c)", "relative_intensity": 44, "raman_active": true, "kinetic_energy": "Se 59%, Zn 41%", "motion": "stretches Zn–Se"}, {"frequency_cm-1": 217, "symmetry": "E (⊥ c)", "relative_intensity": 73, "raman_active": true, "kinetic_energy": "Zn 52%, Se 47%", "motion": "stretches Zn–Se"}, {"frequency_cm-1": 260, "symmetry": "E (⊥ c)", "relative_intensity": 100, "raman_active": true, "kinetic_energy": "S 72%, Zn 27%", "motion": "stretches Zn–S"}, {"frequency_cm-1": 301, "symmetry": "A1 (∥ c)", "relative_intensity": 44, "raman_active": true, "kinetic_energy": "S 82%", "motion": "stretches Zn–S"}]}, "ground_state": {"method": "r²SCAN", "program": "dft", "energy_above_hull_meV_per_atom": 13, "magnetic_order": "none"}, "notes_on_the_results": {"notes": ["The Born charges, as means over directions and each element's atoms, are 2.02 for Zn, −1.93 for Se and −2.12 for S."]}, "run_times": {"this_property": ["r²SCAN DFPT Γ-point phonons, permittivity and Born charges with their ground state (4 atoms, 196 k-points, further k-points of its own for the field's response): 41 s on 4 vCPUs (AMD EPYC)."]}}